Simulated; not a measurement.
{"formula": "BaSr2WN4", "space_group": "Pmn2_1", "property": "spin–orbit splittings at the band edges", "method": {"name": "r²SCAN with spin–orbit coupling", "program": "dft", "known_error": "In our tests on 11 semiconductors with no atom heavier than tellurium, r²SCAN's split-off energies were typically 5% under the measured ones (in Carrier and Wei, arXiv:cond-mat/0403409), while its gaps are usually too narrow, and its spin splittings have had only one test against measurement (Sakano et al., arXiv:1205.3005)."}, "notes": ["The bands, and so the gap, were made self-consistent with spin–orbit coupling, with no atom moved.", "Coordinates of k are in the reciprocal axes of the conventional cell.", "The remaining notes are on the crystal's structure and ground state.", "The gap in r²SCAN is typically 20 to 30% too narrow, by our tests."], "structure": {"cell": {"a": 8.154, "b": 6.756, "c": 5.914}, "sites": [["Ba", "2a", 0, 0.1471, 0], ["Sr", "4b", 0.244, 0.3247, 0.493], ["W", "2a", 0, 0.8125, 0.469], ["N", "2a", 0, 0.0871, 0.5277], ["N", "2a", 0, 0.794, 0.155], ["N", "4b", 0.1941, 0.6885, 0.5704]], "relaxed_in": "r²SCAN", "starting_structure": "a calculated one from the Alexandria database"}, "values": {"r²SCAN_gap_without_the_coupling_eV": 2.47, "r²SCAN_gap_with_the_coupling_eV": 2.47, "valence_top_at": "zone-boundary point k = (0, 0.5, 0)", "conduction_bottom_at": "Γ", "valence_spin_splitting_meV": 0, "valence_spin_splitting_coefficient_α_eV_Å": 0.09, "conduction_spin_splitting_meV": 0, "conduction_spin_splitting_coefficient_α_eV_Å": "under 0.05"}, "ground_state": {"method": "r²SCAN", "program": "dft", "energy_above_hull_meV_per_atom": 82, "magnetic_order": "none"}, "notes_on_the_results": {"notes": ["Without the coupling, neither edge is a threefold level that lies clear of the other bands, so no split-off energy is given.", "Spins at the valence edge: the band's two branches lie within 1 meV of each other. Near the zone-boundary point k = (0, 0.5, 0) they part by 2αk, with a linear coefficient α of 0.09 eV Å along [1 0 0] and next to nothing across it. The spins keep mostly to one axis, along [0 1 0]. Their component along it makes up 95% of their squared length, with each direction of k weighted by its splitting squared. Rashba's pattern makes up 27% of the spins' squared length, with the same weights.", "Spins at the conduction edge: the band's two branches lie within 1 meV of each other. Near Γ they have no splitting that is linear in k, or one with a coefficient under 0.05 eV Å. The fit gives about 0.014, which is too small to be resolved here.", "The remaining notes are on the crystal's structure and ground state.", "The crystal lies 82 meV per atom above another structure of this formula, one built by analogy with a form of BaCa₂WN₄, in space group Pbca."]}, "run_times": {"this_property": ["r²SCAN+SOC single point with band energies (16 atoms, 36 k-points, with a search for the band edges over many further k-points): 83 s on 16 vCPUs (AMD EPYC)."]}}